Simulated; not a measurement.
{"formula": "In2ZrS3", "space_group": "P2_1/m", "property": "refractive index and optical absorption", "method": {"name": "r²SCAN+rVV10 by independent particles, moved to HSE06's gap, without excitons, local fields, phonons or spin–orbit coupling", "program": "dft", "known_error": "In our tests on 54 crystals with direct gaps over 1.2 eV, it missed the refractive index measured below the gap by 3% on average, while Abbe numbers were about a quarter too high, and absorption near the edge was often only half the measured."}, "notes": ["Local fields would lower the index and the absorption most for light polarised perpendicular to its chains.", "Coordinates of k are in the reciprocal axes of the conventional cell."], "caution": "The crystal's structure or ground state is in some doubt; see the notes after the results.", "structure": {"cell": {"a": 8.875, "b": 3.709, "c": 9.068, "beta": 99.95}, "sites": [["In", "2e", -0.0043, 0.25, 0.1807], ["In", "2e", 0.751, 0.25, 0.5501], ["Zr", "2e", 0.4094, 0.25, 0.8257], ["S", "2e", 0.1516, 0.25, 0.6613], ["S", "2e", 0.4959, 0.25, 0.3281], ["S", "2e", 0.6767, 0.25, 0.0057]], "relaxed_in": "r²SCAN+rVV10", "starting_structure": "a guess, made by putting other elements into another crystal's structure, and relaxing or resizing it with learned potentials"}, "values": {"refractive_index_at_long_wavelengths": 3.62, "electronic_permittivity": 13.1, "refractive_index_at_589_nm": 3.88, "refractive_index_at_589_nm_by_polarisation": {"at 36° from c": 3.99, "at 26° from a": 3.71, "along b": 4.25}, "birefringence_at_long_wavelengths": 0.298, "birefringence_at_589_nm": 0.536, "abbe_number": null, "onset_of_direct_absorption_at_1_per_μm_eV": 0.55, "onset_above_band_gap_eV": 0.25, "onset_of_direct_absorption_at_10_per_μm_eV": 1.72, "direct_absorption_at_589_nm_per_μm": 40, "efficiency_of_an_ideal_solar_cell_0.5_μm_thick_by_direct_absorption_percent": 4.1}, "ground_state": {"method": "r²SCAN+rVV10", "program": "dft", "energy_above_hull_meV_per_atom": 32, "magnetic_order": "none"}, "notes_on_the_results": {"notes": ["Every transition is moved up by 0.24 eV, which makes the least direct gap 0.52 eV, as in HSE06. The band gap in HSE06 is 0.30 eV, and without phonons nothing is absorbed between the two.", "The transition across r²SCAN+rVV10's least direct gap, at a point near k = (0.34, 0, −0.53), is weak: its Kane energy 2|p|²/m is 0.21 eV, as a mean over polarisations. The first transition at that point whose mean Kane energy is 1 eV or more lies 1.21 eV higher.", "Some polarisation reaches 1 per μm at 0.52 eV, and at 0.71 eV all of them do, a spread of 0.20 eV. The first polarisation lies at 25° from a and the last at 48° from c, 77° apart.", "Up to 8 eV, the mean ε₂, smoothed, has peaks of 2.0 at 0.7 eV, 14 at 2.0 eV and 11 at 3.8 eV.", "Light of 589 nm lies above the direct gap, so the index there is the real part of a complex one, which we haven't tested and which can change fast with the wavelength. The mean index doesn't rise from 656 nm to 486, where it is 4.43 and 3.45, so it has no Abbe number.", "Sunlight (AM1.5G) offers 69.0 mA/cm² above the band gap of 0.30 eV, of which a film 500 nm thick on a mirror, with no reflection at its front, absorbs 59.1 by direct transitions. With only the radiative loss of a perfect absorber with that gap, a film's efficiency would be 4.1%.", "The onsets share the error of HSE06's gap. In our tests on 27 semiconductors to which it gave under 1 eV, HSE06 missed the measured gap by 0.2 eV on average.", "The remaining notes are on the crystal's structure and ground state.", "The crystal's relaxation moved far from the starting structure.", "In r²SCAN+rVV10, a gap as narrow as this crystal's is often half the real one, or less."]}, "run_times": {"this_property": ["HSE06 single point with band energies, 4 runs (12 atoms, 48 k-points): from 36 s (bands at 8 k-points) to 43 s (bands at 15 k-points) on 16 vCPUs (AMD EPYC), summing to 2.7 min.", "r²SCAN+rVV10 single point with independent-particle optics, 2 runs (12 atoms, 108 k-points): 12 s (1 k-point for the optics, 26 empty bands) and 5.8 min (65 empty bands) on 16 vCPUs (AMD EPYC).", "Together these used 2.3 vCPU-hours."]}}